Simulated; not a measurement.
{"formula": "Al2SeS2", "space_group": "I4_1md", "property": "infrared spectrum", "method": {"name": "r²SCAN+rVV10, from the harmonic vibrations at Γ and the Born charges, with the response to a field in r²SCAN", "program": "dft", "known_error": "In our tests of r²SCAN on 200 measured infrared and Raman lines of 41 crystals, half of the frequencies were within 1.6% and nine in ten within 7%, soft ones worst, but no intensity was compared with a measurement."}, "notes": ["By symmetry, the optical modes are 5B1 + 2B2, seen in Raman spectra alone; 4A1 + 7E, seen in both Raman and infrared spectra; and 2A2, seen in neither.", "Only a few kinds of bond are examined in naming a mode's motion, so it may also stretch others.", "The lines are at their harmonic, transverse frequencies. Stability away from Γ wasn't calculated. Intensities are areas, averaged over directions and for a mole of the formula as it's written. A relative one has the largest as 100, and is null where symmetry forbids the line. Brackets give the direction of the field that is absorbed. Only the main shares of the kinetic energy are given.", "The remaining notes are on the crystal's structure and ground state.", "The gap in r²SCAN+rVV10 is typically 20 to 30% too narrow, by our tests."], "structure": {"cell": {"a": 6.825, "c": 10.322}, "sites": [["Al", "8b", 0, 0.2252, 0], ["Se", "4a", 0, 0, 0.6149], ["S", "8b", 0, 0.253, 0.219]], "relaxed_in": "r²SCAN+rVV10", "starting_structure": "a calculated one, made by putting other elements into a structure from the Materials Project or the Crystallography Open Database and relaxing it with the learned potential PET-OMat"}, "values": {"infrared_active_lines": 11, "strongest_line_cm-1": 370, "its_intensity_km_per_mol": 1083, "total_intensity_km_per_mol": 1954, "highest_polar_longitudinal_frequency_cm-1": 528, "lines": [{"frequency_cm-1": 67, "symmetry": "E (⊥ c)", "relative_intensity": 0, "raman_active": true, "kinetic_energy": "Se 85%"}, {"frequency_cm-1": 95, "symmetry": "B2", "relative_intensity": null, "raman_active": true, "kinetic_energy": "S 55%, Al 45%"}, {"frequency_cm-1": 101, "symmetry": "E (⊥ c)", "relative_intensity": 1, "raman_active": true, "kinetic_energy": "Al 41%, Se 32%, S 27%"}, {"frequency_cm-1": 106, "symmetry": "B1", "relative_intensity": null, "raman_active": true, "kinetic_energy": "Se 81%"}, {"frequency_cm-1": 152, "symmetry": "E (⊥ c)", "relative_intensity": 0, "raman_active": true, "kinetic_energy": "S 70%, Al 29%"}, {"frequency_cm-1": 170, "symmetry": "A1 (∥ c)", "relative_intensity": 2, "raman_active": true, "kinetic_energy": "Se 49%, Al 26%, S 25%"}, {"frequency_cm-1": 181, "symmetry": "A2", "relative_intensity": null, "raman_active": false, "kinetic_energy": "Al 52%, S 48%"}, {"frequency_cm-1": 263, "symmetry": "B1", "relative_intensity": null, "raman_active": true, "kinetic_energy": "S 76%, Al 16%"}, {"frequency_cm-1": 282, "symmetry": "E (⊥ c)", "relative_intensity": 0, "raman_active": true, "kinetic_energy": "S 57%, Se 34%"}, {"frequency_cm-1": 288, "symmetry": "A1 (∥ c)", "relative_intensity": 3, "raman_active": true, "kinetic_energy": "S 70%, Al 22%"}, {"frequency_cm-1": 336, "symmetry": "B2", "relative_intensity": null, "raman_active": true, "kinetic_energy": "Al 55%, S 45%", "motion": "stretches Al–S"}, {"frequency_cm-1": 336, "symmetry": "A2", "relative_intensity": null, "raman_active": false, "kinetic_energy": "S 52%, Al 48%", "motion": "stretches Al–S"}, {"frequency_cm-1": 346, "symmetry": "B1", "relative_intensity": null, "raman_active": true, "kinetic_energy": "S 60%, Al 32%"}, {"frequency_cm-1": 370, "symmetry": "E (⊥ c)", "relative_intensity": 100, "raman_active": true, "kinetic_energy": "Al 65%, S 32%", "motion": "stretches Al–S"}, {"frequency_cm-1": 414, "symmetry": "A1 (∥ c)", "relative_intensity": 37, "raman_active": true, "kinetic_energy": "S 55%, Al 45%", "motion": "stretches Al–S"}, {"frequency_cm-1": 416, "symmetry": "E (⊥ c)", "relative_intensity": 0, "raman_active": true, "kinetic_energy": "Al 51%, S 47%", "motion": "stretches Al–S"}, {"frequency_cm-1": 451, "symmetry": "E (⊥ c)", "relative_intensity": 24, "raman_active": true, "kinetic_energy": "Al 72%, S 26%", "motion": "stretches Al–S"}, {"frequency_cm-1": 456, "symmetry": "B1", "relative_intensity": null, "raman_active": true, "kinetic_energy": "Al 80%, S 20%", "motion": "stretches Al–S"}, {"frequency_cm-1": 470, "symmetry": "B1", "relative_intensity": null, "raman_active": true, "kinetic_energy": "Al 59%, S 38%", "motion": "stretches Al–S"}, {"frequency_cm-1": 509, "symmetry": "A1 (∥ c)", "relative_intensity": 11, "raman_active": true, "kinetic_energy": "Al 80%, S 17%", "motion": "stretches Al–Se and Al–S"}]}, "ground_state": {"method": "r²SCAN+rVV10", "program": "dft", "energy_above_hull_meV_per_atom": 20, "magnetic_order": "none"}, "notes_on_the_results": {"notes": ["The Born charges, as means over directions and each element's atoms, are 2.37 for Al, −1.46 for Se and −1.64 for S. A line's dipole needn't follow from the mean Born charges, since their principal values run from 1.68 to 3.35 for Al, from −2.51 to −0.71 for Se and from −2.03 to −1.07 for S."]}, "run_times": {"this_property": ["r²SCAN+rVV10 finite-difference Γ-point phonons with their ground state (10 atoms, 75 k-points): 77 s on 4 vCPUs (Intel Xeon 6975P-C).", "r²SCAN DFPT permittivity and Born charges with their ground state (10 atoms, 75 k-points, further k-points of its own for the field's response): 31 s on 4 vCPUs (Intel Xeon 6975P-C).", "Together these used 7.2 vCPU-minutes."]}}